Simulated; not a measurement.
{"title": "Selective deposition: binding and first reactions of Hf(MeCp)₂Me(OMe) [methoxo(methyl)bis(methylcyclopentadienyl)hafnium] on wurtzite CoO(0001) with 5.7 bridging OH per nm² (a model of cobalt's native oxide)", "notation": "A star marks what is bound to the surface. MeCp is methylcyclopentadienyl, Me is methyl and OMe is methoxo.", "series": [{"series": "Selective deposition: Hf(MeCp)₂Me(OMe) [methoxo(methyl)bis(methylcyclopentadienyl)hafnium] on each surface", "what_changes": "the surface"}, {"series": "Selective deposition: each precursor on wurtzite CoO(0001) with 5.7 bridging OH per nm² (a model of cobalt's native oxide)", "what_changes": "the precursor"}], "method": {"slab": "The slab was cut from the bulk crystal, with 3 bilayers, an OH across each pair of top Co, and H on half of its back's O, so that every Co is Co(II) with four bonds. The whole slab was relaxed, and its lowest bilayer then held. An anneal with a learned potential moved half of the OH to other pairs, which r²SCAN+rVV10 found lower. Its moments are opposed, in the lowest collinear order that a search found, and its lattice is kept hexagonal. For this record DFT relaxed all but the 40 held atoms of the slab's 120 (Co₄₈H₁₆O₅₆), in a periodic cell of 12.74 by 12.74 Å at 120° (1.40 nm²) that is 32.5 Å high.", "dft": "Plane-wave PAW DFT in our DFT code, with a cutoff of 540 eV (around which the plane waves fade out), the Γ point alone, Gaussian smearing of 0.01 eV and a dipole correction. Each gas is one molecule in a box, at the same cutoff. Structures were converged on r²SCAN+rVV10's own forces, to 0.03 eV/Å unless a doubt says otherwise, by our optimiser, in which a learned potential only chooses the next point. Each energy is then a single point with a search for lower electronic states, magnetic ones included. That search keeps the slab's magnetic order. The values in HSE06-D3(BJ), optB88-vdW and rev-vdW-DF2 are such single points on r²SCAN+rVV10's structures, and not those methods' own minima or saddles. ωB97M-V was run only where r²SCAN+rVV10 gives the slab a gap of over 1.2 eV in all the states concerned.", "search_for_poses": "Poses of the whole molecule were proposed by the learned potential PET-MAD-S 1.6.0, the learned potential PET-OMat-S 1.0.0 and another learned potential, from 320 starts and by brief heating. DFT relaxed 7 of the lowest. The bound state is the lowest that stayed whole, of those and of the reactions' own starts, and a lower one may exist.", "search_for_reactions": "The sorts of reaction were chosen by rule, from the molecule's groups and the face's sites. Each was searched with the potential PET-MAD (PET-MAD-S 1.6, learned from r²SCAN without spin), with D3(BJ) added, from many docked starts at a few sites of each kind and from the lowest poses, by climbing from half-made bonds and by driving them. A second search with a learned potential proposed further paths. DFT followed the likeliest paths of the likeliest sorts, going by their tops and by how firmly their products are held. A product is its own path's, and a lower one may lie at another site. A saddle has a negative curvature in DFT, and was followed down on both sides. No barrier was searched for between the gas, the bound state and a path's own start. A lower path, or another reaction altogether, may exist.", "warnings": "The optimiser's points go through the program's interface for dynamics, which can warn of a trajectory's energy whenever the search jumps to an unrelated structure. A real change of electronic state at a given structure shows against its single point, and is then listed as a doubt.", "states": "All of these are r²SCAN+rVV10's, unless a key names another method. An atom's number is its place in the cell, and a bonded neighbour is any atom within about 1.3 times the sum of the covalent radii, which at a saddle can be a mere contact. Energies count from the surface before the step, with any arriving gas far away. An imaginary wavenumber is from DFT's curvature along a direction that the optimiser's model gave, so its size is a lower limit. Atoms' moments are Hirshfeld's. A slab's gap and edges are those of the whole thin slab at its k-points, surface states and underside included, so they aren't the material's own. Where a molecule has no bound empty level, its LUMO is a state of its box. The dipole is the whole cell's, and is positive where its positive end is on top. Lists of vibrations hold the other atoms still, and so can give a smaller imaginary one. Positions are those of the molecule and the atoms that hold it, with the vacuum along +z."}, "known_errors": ["This method's transition states missed our check against measurements: r²SCAN+rVV10 put 18 of 19, mostly of small molecules on silicon and metals, lower against the gas than experiments do, and was off by 0.38 eV on average (76% of their mean size, or 3.7 decades in a rate at 250 °C), and rev-vdW-DF2 by 0.30 eV (59%). A second check judged r²SCAN+rVV10's mean errors by pass marks that we fixed beforehand. Its measurements are mostly of small molecules, and its desorptions mostly of weakly bound ones, near 200 K. The 55 free-energy barriers to desorption from metals were 22% off, mostly too high, which passes, but is no better than guessing one value for all (rev-vdW-DF2 was 30% off, mostly too low, and misses). Without Au and Ag r²SCAN+rVV10's error is 32%, which would miss. The 31 on bare oxides and graphite were 18% off, which passes (rev-vdW-DF2 was 29% off, and misses). The 20 prefactors of desorption were 1.5 decades off, mostly too high, which only just passes, but is no better than guessing one value for all. The 16 free-energy barriers to a first reaction on metals were 26% off, mostly too low, which misses (rev-vdW-DF2 was 26% off, mostly too low, and misses). The 14 free-energy barriers to a layer's decomposition on metals were 51% off, mostly too high, which misses, and is no better than guessing one value for all (rev-vdW-DF2 was 50% off, and misses). The worst was four times too high, in a perfect layer that left its fragments no free site, and 3 more layers gave no value. The 10 chances that a precursor reacts at a collision were 4.2 decades off, too high in 8, which misses, and is no better than guessing one value for all (rev-vdW-DF2 was 4.0 decades off, too high in 8, and misses). About half of those references are our estimates from the dose that saturates a face, whereas the calculation is for its best site. The 12 chances that H₂ or CH₄ reacts at a collision with a metal were 1.6 decades off, too high in 12, which passes (rev-vdW-DF2 was 1.0 decades off, too high in 10, and passes). The 43 full layers' densities were 27% off, which misses. On metals the outcome was right for 42 of 43 molecules that react on heating, and 18 of 27 that leave whole, which misses. Another 5 of its slowest cases hadn't ended. No rate was checked for a precursor of Mo, Ru or Hf, on a native oxide, or for any precursor on a layer.", "In r²SCAN+rVV10, 39 bound states moved by 0.02 eV on average (1% of the binding), and by 0.2 eV at most. The tops of 34 fastest reactions moved by 0.11 eV (11% of the barrier): four were lower by 0.1 to 0.5 eV, and three were higher, the worst by 0.8 and 1.2 eV. Once a slower reaction's top fell by 0.5 eV, which made it the fastest. Both searches share their potentials and their rules for sites, so they can miss the same path.", "Four cases with cobalt's spin, three of them on its oxide, were repeated in VASP as r²SCAN+rVV10 single points. Of their 14 energies, 12 agree within 0.03 eV (by 1% of their mean size, on average). The other two are 0.4 and 1.1 eV higher in VASP (32% and 24%), which kept another spin in the first, and probably another electronic state in the second. Two repeats on the metal didn't finish.", "Outside the rates, energies are electronic ones, extrapolated to no smearing, with no zero-point, thermal or entropy terms and no spin–orbit coupling. They hold for this slab and coverage, and the slab's size wasn't varied for this case.", "The face is one ideal slab, without steps, defects or impurities other than any that its description names, and it carries one such molecule in each cell.", "These are calculated steps on ideal slabs, and no forecast of whether or where a film grows, even where the methods agree. A rule that we built on such steps called 22 of 50 published cases of selective deposition rightly (44%), where always saying “no selectivity” gets 25.", "On the cobalt oxide, rev-vdW-DF2 and optB88-vdW nearly close the slab's gap (to 0.1 and 0.2 eV, against 0.9 in r²SCAN+rVV10 and 2.6 in HSE06-D3(BJ)), so their values there deserve less trust. For two layers' loss by heat they put the products 0.4 to 1.1 eV (18 to 36%) below r²SCAN+rVV10's, where HSE06-D3(BJ) put them 0.3 eV above."], "doubts": ["A real native oxide is disordered, has the metal beneath it, and is closer to Co(OH)₂ and rock-salt CoO, whose Co has six bonds. Wurtzite stands in for those because a rock-salt slab had several orbital states within about 0.1 eV, between which repeated runs differed. No Hubbard U is applied to Co."], "binding": {"value": {"quantity": "adsorption energy, which is negative where it binds. With its sign turned it's the barrier to desorption, if none lies in the way of adsorption", "eV": {"r²SCAN+rVV10": -1.24, "HSE06-D3(BJ)": -1.18, "optB88-vdW": -1.17, "rev-vdW-DF2": -0.83}, "agreement": "The slab's 4 methods with dispersion agree on the sign, and span 0.41 eV, or 33% of r²SCAN+rVV10's value."}, "relaxed_poses_above_the_lowest_in_r²SCAN+rVV10_eV": "0.00, 0.01, 0.02, 0.08, 0.18, 0.48, 0.66. These are the relaxations' own energies, before any search for a lower magnetic state.", "held_by": "1 bond between its Hf and the face's O, 1 bond between its O and the face's Co and 1 hydrogen bond between its O and the face's H", "shortest_distances_Å": {"its Hf to the face's O": 2.27, "its O to the face's Co": 2.03, "its O to the face's H": 1.87}, "its_most_stretched_bond": "Hf–O, by 14%", "states": {"the surface alone": {"bonded_neighbours_Å": {"Co85": "O70 1.96, O111 1.98, O69 1.99, O65 2.00", "O111": "H112 0.96, Co85 1.98, Co84 1.99"}, "bader_charges_e": {"Co85": 1.29, "O111": -1.24}, "moments_muB": {"cell": 0.0, "Co88": 2.56, "Co85": -2.56, "Co86": 2.56, "Co87": -2.56}, "gap_eV": {"r²SCAN+rVV10": 0.94, "HSE06-D3(BJ)": 2.61}, "band_edges_from_the_vacuum_eV": {"r²SCAN+rVV10": {"highest_filled": -4.19, "lowest_empty": -3.25}, "HSE06-D3(BJ)": {"highest_filled": -5.26, "lowest_empty": -2.65}}, "dipole_e_Å": -0.71}, "the free molecule": {"bonded_neighbours_Å": {"Hf121": "O153 1.93, 11 C at 2.26 to 2.56", "O153": "C152 1.39, Hf121 1.93"}, "bader_charges_e": {"Hf121": 2.27, "O153": -1.24}, "homo_lumo_gap_eV": {"r²SCAN+rVV10": 4.4, "HSE06-D3(BJ)": 5.19}}, "the bound molecule": {"bonded_neighbours_Å": {"Co85": "O65 2.01, O69 2.02, O153 2.03, O70 2.06", "O111": "H112 0.98, Co84 1.99, Hf121 2.27", "Hf121": "O153 2.21, O111 2.27, 11 C at 2.32 to 2.70", "O153": "C152 1.42, Co85 2.03, Hf121 2.21"}, "bader_charges_e": {"Co85": 1.34, "O111": -1.29, "Hf121": 2.31, "O153": -1.22, "sum over the atoms from the gas": -0.01}, "moments_muB": {"cell": 0.0, "Co85": -2.59, "Co96": -2.56, "Co93": 2.56, "Co94": -2.55}, "gap_eV": {"r²SCAN+rVV10": 0.95, "HSE06-D3(BJ)": 2.64}, "dipole_e_Å": -0.59}}, "vibrations": {"method": "r²SCAN+rVV10, harmonic, with imaginary wavenumbers written as negative", "moving_atoms": "C14H22HfO2", "zero_point_energy_less_the_reactants_eV": 0.1, "wavenumbers_per_cm": [3488, 3428, 3261, 3245, 3226, 3223, 3214, 3199, 3190, 3158, 3139, 3110, 3107, 3075, 3074, 3064, 3053, 3019, 3017, 3013, 2977, 2942, 1535, 1527, 1505, 1499, 1497, 1483, 1481, 1480, 1465, 1453, 1445, 1439, 1431, 1422, 1412, 1401, 1399, 1390, 1388, 1272, 1259, 1258, 1249, 1188, 1170, 1162, 1110, 1090, 1085, 1072, 1068, 1053, 1043, 1041, 1040, 1038, 994, 987, 956, 953, 947, 908, 899, 882, 873, 870, 849, 819, 811, 798, 780, 736, 726, 665, 650, 646, 643, 627, 623, 616, 615, 477, 433, 427, 399, 351, 348, 344, 337, 331, 320, 314, 287, 272, 269, 255, 240, 232, 218, 217, 203, 191, 174, 167, 143, 141, 120, 100, 86, 71, 67, 49, 43, 31, 24]}, "positions_Å": "O65 1.50 1.08 12.24; O69 4.85 0.77 12.46; O70 3.29 3.54 12.40; Co84 1.56 -0.77 12.81; Co85 3.18 1.65 13.19; O111 2.60 -0.31 14.45; H112 3.16 -1.11 14.57; Hf121 2.29 0.47 16.55; C122 0.02 0.12 17.82; C123 0.30 -1.18 17.32; C124 0.39 -2.44 18.10; C125 0.34 -1.08 15.91; C126 0.00 0.25 15.55; C127 -0.19 0.99 16.73; H128 -0.04 0.38 18.86; H129 1.24 -3.06 17.80; H130 -0.51 -3.04 17.95; H131 0.47 -2.25 19.17; H132 0.55 -1.89 15.24; H133 -0.07 0.64 14.54; H134 -0.44 2.04 16.78; C135 4.60 -0.62 16.61; C136 4.76 0.47 17.48; C137 5.77 1.55 17.36; C138 3.86 0.27 18.57; C139 3.19 -0.95 18.37; C140 3.62 -1.50 17.14; H141 5.13 -0.74 15.68; H142 6.07 1.70 16.32; H143 6.67 1.28 17.92; H144 5.41 2.50 17.76; H145 3.74 0.93 19.41; H146 2.47 -1.38 19.05; H147 3.30 -2.43 16.70; C148 2.07 2.40 17.82; H149 3.01 2.84 18.17; H150 1.53 3.18 17.28; H151 1.49 2.19 18.73; C152 3.73 3.24 15.47; O153 3.06 2.02 15.18; H154 3.79 3.42 16.54; H155 3.20 4.09 15.02; H156 4.75 3.22 15.07"}, "reactions": [{"sort": "exchange of its Me with the face's O–H", "equation": "O–H* + Hf(MeCp)₂Me(OMe) → O–Hf(MeCp)₂(OMe)* + CH₄", "reacting_bonds": {"where_the_path's_search_began": "at an OH bonded to two Co, with that group's own hydrogen", "bonds_to_form": ["H110–C148", "Hf121–O109"], "bonds_to_break": ["O109–H110", "Hf121–C148"]}, "outcome": "One saddle was found on the path. The product has a lower form, which a learned potential found and DFT relaxed, and the way to it wasn't calculated.", "values": [{"quantity": "barrier, from the bound molecule to the highest saddle", "eV": {"r²SCAN+rVV10": 0.56, "HSE06-D3(BJ)": 0.62, "optB88-vdW": 0.56, "rev-vdW-DF2": 0.56}, "agreement": "The slab's 4 methods with dispersion span 0.06 eV, or 11% of r²SCAN+rVV10's value."}, {"quantity": "energy of the highest saddle, from the reactants apart", "eV": {"r²SCAN+rVV10": -0.68, "HSE06-D3(BJ)": -0.56, "optB88-vdW": -0.61, "rev-vdW-DF2": -0.27}, "agreement": "The slab's 4 methods with dispersion agree on the sign, and span 0.41 eV, or 60% of r²SCAN+rVV10's value."}, {"quantity": "reaction energy with all the products on the surface, from the reactants apart", "eV": {"r²SCAN+rVV10": -2.6, "HSE06-D3(BJ)": -2.51, "optB88-vdW": -2.54, "rev-vdW-DF2": -2.09}, "agreement": "The slab's 4 methods with dispersion agree on the sign, and span 0.51 eV, or 20% of r²SCAN+rVV10's value."}, {"quantity": "reaction energy with the by-product in the gas, from the reactants apart", "eV": {"r²SCAN+rVV10": -2.34, "HSE06-D3(BJ)": -2.23, "optB88-vdW": -2.23, "rev-vdW-DF2": -1.87}, "agreement": "The slab's 4 methods with dispersion agree on the sign, and span 0.47 eV, or 20% of r²SCAN+rVV10's value."}, {"quantity": "the same, with the product in its settled form", "eV": {"r²SCAN+rVV10": -2.64, "HSE06-D3(BJ)": -2.52, "optB88-vdW": -2.56, "rev-vdW-DF2": -2.21}, "agreement": "The slab's 4 methods with dispersion agree on the sign, and span 0.43 eV, or 16% of r²SCAN+rVV10's value."}, {"quantity": "desorption energy of the by-product, which includes the surface's relaxation afterwards, with no barrier searched for", "eV": {"r²SCAN+rVV10": 0.26, "HSE06-D3(BJ)": 0.28, "optB88-vdW": 0.3, "rev-vdW-DF2": 0.22}, "agreement": "The slab's 4 methods with dispersion agree on the sign, and span 0.08 eV, or 31% of r²SCAN+rVV10's value."}], "states": [{"state": "the path's start", "is": "a minimum", "energy_eV": -1.18, "lengths_Å": {"H110–C148": 2.46, "Hf121–O109": 2.23, "O109–H110": 0.98, "Hf121–C148": 2.34}, "bonded_neighbours_Å": {"O109": "H110 0.98, Co83 2.02, Hf121 2.23", "H110": "O109 0.98", "Hf121": "O109 2.23, O153 2.27, 11 C at 2.34 to 2.62", "C148": "H150 1.10, H151 1.10, H149 1.10, Hf121 2.34"}, "bader_charges_e": {"O109": -1.28, "H110": 0.6, "Hf121": 2.29, "C148": -0.38, "sum over the atoms from the gas": -0.02}, "moments_muB": {"cell": 0.0, "Co88": 2.59, "Co96": -2.55, "Co85": -2.55, "Co95": 2.55}, "gap_eV": {"r²SCAN+rVV10": 0.95, "HSE06-D3(BJ)": 2.64}, "dipole_e_Å": -0.57, "other_bonds_since_the_reactants": "Co88–O153 formed"}, {"state": "the saddle", "is": "a saddle", "energy_eV": -0.68, "lengths_Å": {"H110–C148": 1.43, "Hf121–O109": 2.1, "O109–H110": 1.17, "Hf121–C148": 2.58}, "angles_deg": {"O109–H110–C148": 168, "Hf121–C148–H110": 52, "H110–O109–Hf121": 70, "C148–Hf121–O109": 66}, "imaginary_wavenumber_per_cm": 1024, "bonded_neighbours_Å": {"O109": "H110 1.17, Co83 1.98, Hf121 2.10", "H110": "O109 1.17, Hf121 2.03", "Hf121": "H110 2.03, O109 2.10, O153 2.17, 11 C at 2.49 to 2.64", "C148": "H151 1.09, H149 1.09, H150 1.10, Hf121 2.58"}, "bader_charges_e": {"O109": -1.28, "H110": 0.45, "Hf121": 2.34, "C148": -0.43}, "moments_muB": {"cell": 0.0, "Co88": 2.59, "Co87": -2.57, "Co85": -2.55, "Co94": -2.55}, "gap_eV": {"r²SCAN+rVV10": 0.95, "HSE06-D3(BJ)": 2.64}, "dipole_e_Å": -0.37, "other_bonds_since_the_reactants": "Co88–O153 formed"}, {"state": "the path's end", "is": "a minimum", "energy_eV": -2.6, "lengths_Å": {"H110–C148": 1.09, "Hf121–O109": 1.94, "O109–H110": 3.5, "Hf121–C148": 4.91}, "bonded_neighbours_Å": {"O109": "Hf121 1.94, Co83 2.03", "H110": "C148 1.09", "Hf121": "O109 1.94, O153 2.07, 10 C at 2.51 to 2.64", "C148": "H151 1.09, H150 1.09, H110 1.09, H149 1.09"}, "bader_charges_e": {"O109": -1.27, "H110": 0.04, "Hf121": 2.38, "C148": -0.03}, "moments_muB": {"cell": 0.0, "Co87": -2.61, "Co88": 2.58, "Co86": 2.56, "Co95": 2.55}, "gap_eV": {"r²SCAN+rVV10": 0.95, "HSE06-D3(BJ)": 2.63}, "dipole_e_Å": -0.25, "other_bonds_since_the_reactants": "Co88–O153 formed, and Co88–O109 parted"}, {"state": "the surface after the step", "is": "a minimum", "lengths_Å": {"Hf121–O109": 1.94}, "bonded_neighbours_Å": {"O109": "Hf121 1.94, Co83 2.04", "Hf121": "O109 1.94, O153 2.07, 10 C at 2.51 to 2.64"}, "bader_charges_e": {"O109": -1.27, "Hf121": 2.38}, "moments_muB": {"cell": 0.0, "Co87": -2.61, "Co88": 2.58, "Co86": 2.56, "Co95": 2.55}, "gap_eV": {"r²SCAN+rVV10": 0.95, "HSE06-D3(BJ)": 2.62}, "band_edges_from_the_vacuum_eV": {"r²SCAN+rVV10": {"highest_filled": -3.57, "lowest_empty": -2.63}, "HSE06-D3(BJ)": {"highest_filled": -4.63, "lowest_empty": -2.01}}, "dipole_e_Å": -0.24, "other_bonds_since_the_reactants": "Co88–O153 formed"}, {"state": "the leaving gas", "is": "a molecule of CH₄", "lengths_Å": {"H110–C148": 1.09}, "bonded_neighbours_Å": {"H110": "C148 1.09", "C148": "H150 1.09, H110 1.09, H149 1.09, H151 1.09"}, "bader_charges_e": {"H110": -0.01, "C148": 0.02}, "homo_lumo_gap_eV": {"r²SCAN+rVV10": 9.74, "HSE06-D3(BJ)": 10.18}}, {"state": "the settled product", "bonded_neighbours_Å": {"O109": "Hf121 1.93, Co83 2.02, Co87 2.13", "Hf121": "O109 1.93, O153 2.06, 10 C at 2.50 to 2.61"}, "bader_charges_e": {"O109": -1.26, "Hf121": 2.38}, "moments_muB": {"cell": 0.0, "Co87": -2.6, "Co88": 2.58, "Co86": 2.56, "Co95": 2.55}, "gap_eV": {"r²SCAN+rVV10": 0.96, "HSE06-D3(BJ)": 2.62}, "dipole_e_Å": -0.15}], "vibrations_at_its_top": {"method": "r²SCAN+rVV10, harmonic, with imaginary wavenumbers written as negative", "moving_atoms": "C14H22HfO2", "zero_point_energy_less_the_reactants_eV": -0.02, "wavenumbers_per_cm": [3505, 3269, 3242, 3234, 3227, 3221, 3212, 3203, 3169, 3124, 3108, 3094, 3081, 3076, 3073, 3048, 3038, 3014, 2992, 2969, 2953, 1790, 1529, 1525, 1508, 1495, 1486, 1483, 1472, 1468, 1465, 1463, 1460, 1445, 1441, 1418, 1416, 1400, 1384, 1383, 1378, 1273, 1270, 1262, 1253, 1181, 1178, 1171, 1096, 1091, 1089, 1079, 1066, 1061, 1051, 1050, 1047, 1031, 994, 982, 977, 957, 953, 923, 907, 906, 874, 870, 857, 848, 813, 810, 789, 784, 771, 649, 646, 632, 627, 619, 618, 616, 560, 513, 416, 362, 349, 345, 336, 329, 327, 322, 306, 282, 278, 271, 248, 242, 239, 231, 220, 198, 184, 160, 155, 145, 128, 113, 100, 99, 87, 76, 68, 51, 38, 34, -1026]}, "positions_Å": {"the saddle": "Co83 -3.22 7.57 12.87; Co88 -1.58 10.01 13.20; O109 -2.32 8.22 14.51; H110 -2.50 7.29 15.22; Hf121 -1.93 8.77 16.50; C122 -0.04 8.93 18.26; C123 0.58 9.36 17.07; C124 1.31 10.65 16.88; C125 0.56 8.27 16.16; C126 -0.04 7.16 16.81; C127 -0.43 7.58 18.10; H128 -0.18 9.54 19.14; H129 1.21 11.04 15.87; H130 2.38 10.48 17.06; H131 0.98 11.41 17.59; H132 0.95 8.29 15.16; H133 -0.22 6.20 16.36; H134 -0.92 6.96 18.84; C135 -3.77 10.45 17.09; C136 -4.44 9.22 16.92; C137 -5.45 8.88 15.88; C138 -3.99 8.37 17.97; C139 -3.06 9.07 18.76; C140 -2.90 10.35 18.20; H141 -3.92 11.33 16.48; H142 -6.27 8.29 16.31; H143 -5.02 8.27 15.07; H144 -5.87 9.78 15.43; H145 -4.33 7.36 18.14; H146 -2.56 8.68 19.63; H147 -2.27 11.14 18.59; C148 -2.85 6.37 16.25; H149 -3.93 6.29 16.13; H150 -2.37 5.60 15.63; H151 -2.60 6.11 17.28; C152 -1.29 11.82 15.67; O153 -1.53 10.49 15.23; H154 -0.42 12.25 15.16; H155 -1.10 11.85 16.74; H156 -2.16 12.46 15.46", "the surface after the step": "Co83 -3.11 7.51 12.90; Co88 -1.50 10.04 13.12; O109 -1.81 8.04 14.37; Hf121 -1.43 8.76 16.14; C122 0.38 8.85 17.99; C123 0.99 9.46 16.88; C124 1.58 10.83 16.85; C125 1.08 8.47 15.86; C126 0.57 7.26 16.37; C127 0.12 7.49 17.68; H128 0.17 9.35 18.93; H129 1.36 11.37 15.93; H130 2.67 10.76 16.94; H131 1.23 11.43 17.69; H132 1.55 8.63 14.90; H133 0.48 6.33 15.82; H134 -0.33 6.76 18.33; C135 -3.75 9.67 16.83; C136 -3.94 8.30 16.55; C137 -4.85 7.73 15.52; C138 -3.18 7.57 17.50; C139 -2.60 8.49 18.40; C140 -2.91 9.79 17.96; H141 -4.21 10.48 16.28; H142 -5.83 7.49 15.95; H143 -4.44 6.81 15.09; H144 -5.03 8.45 14.72; H145 -3.12 6.49 17.56; H146 -1.98 8.24 19.25; H147 -2.58 10.71 18.42; C152 -1.34 11.90 15.78; O153 -1.35 10.60 15.20; H154 -0.94 12.63 15.05; H155 -0.70 11.93 16.66; H156 -2.35 12.21 16.06"}}, {"sort": "scission of its Hf–Me bond", "equation": "Hf(MeCp)₂Me(OMe) → Hf(MeCp)₂(OMe)* + Me*", "reacting_bonds": {"where_the_path's_search_began": "with the molecule's Hf brought to an OH bonded to two Co, and its C to a Co atom bonded to four O, across the bond between those", "bonds_to_form": ["Hf121–O113", "C148–Co89"], "bonds_to_break": ["Hf121–C148"], "bonds_free_to_break_or_stay": ["O113–Co89"]}, "outcome": "Two saddles were found on the path. Another proposed path has a saddle 0.27 eV lower in r²SCAN+rVV10, but was passed over, as its product was poorer or its other stages higher or not found.", "doubts": ["Some of these results are doubtful; see the notes after them."], "values": [{"quantity": "barrier, from the bound molecule to the highest saddle", "eV": {"r²SCAN+rVV10": 0.61, "HSE06-D3(BJ)": 0.58, "optB88-vdW": 0.47, "rev-vdW-DF2": 0.45}, "agreement": "The slab's 4 methods with dispersion span 0.16 eV, or 26% of r²SCAN+rVV10's value."}, {"quantity": "energy of the highest saddle, from the reactants apart", "eV": {"r²SCAN+rVV10": -0.63, "HSE06-D3(BJ)": -0.6, "optB88-vdW": -0.7, "rev-vdW-DF2": -0.38}, "agreement": "The slab's 4 methods with dispersion agree on the sign, and span 0.32 eV, or 51% of r²SCAN+rVV10's value."}, {"quantity": "reaction energy with all the products on the surface, from the reactants apart", "eV": {"r²SCAN+rVV10": -1.54, "HSE06-D3(BJ)": -1.41, "optB88-vdW": -1.64, "rev-vdW-DF2": -1.29}, "agreement": "The slab's 4 methods with dispersion agree on the sign, and span 0.35 eV, or 23% of r²SCAN+rVV10's value."}], "notes": ["Where two minima follow each other on the path, the saddle between them wasn't located. They can differ in conformation or in bonding."], "states": [{"state": "saddle 1", "is": "a saddle", "energy_eV": -0.63, "lengths_Å": {"Hf121–O113": 2.88, "C148–Co89": 2.35, "Hf121–C148": 2.32, "O113–Co89": 2.91}, "angles_deg": {"C148–Hf121–O113": 62, "Co89–O113–Hf121": 97, "Hf121–C148–Co89": 136, "O113–Co89–C148": 62}, "imaginary_wavenumber_per_cm": 53, "bonded_neighbours_Å": {"Co89": "O74 1.91, O73 1.94, O69 1.95, C148 2.35", "O113": "H114 0.96, Co93 1.91", "Hf121": "O153 1.98, 11 C at 2.32 to 2.62", "C148": "H151 1.09, H149 1.10, H150 1.10, Hf121 2.32, Co89 2.35"}, "bader_charges_e": {"Co89": 1.24, "O113": -1.22, "Hf121": 2.31, "C148": -0.47, "sum over the atoms from the gas": 0.07}, "moments_muB": {"cell": 0.0, "Co94": -2.57, "Co85": -2.56, "Co86": 2.56, "Co87": -2.55}, "gap_eV": {"r²SCAN+rVV10": 0.96, "HSE06-D3(BJ)": 2.65}, "dipole_e_Å": -0.41}, {"state": "the path's end", "is": "a minimum", "energy_eV": -1.54, "lengths_Å": {"Hf121–O113": 2.11, "C148–Co89": 2.01, "Hf121–C148": 4.7, "O113–Co89": 4.23}, "bonded_neighbours_Å": {"Co89": "O73 1.97, O74 1.97, O69 1.98, C148 2.01", "O113": "H114 0.97, Hf121 2.11, Co93 2.11", "Hf121": "O153 1.92, O113 2.11, 10 C at 2.49 to 2.59", "C148": "H149 1.10, H151 1.10, H150 1.10, Co89 2.01"}, "bader_charges_e": {"Co89": 1.13, "O113": -1.26, "Hf121": 2.38, "C148": -0.36, "sum over the atoms from the gas": 0.19}, "moments_muB": {"cell": 0.0, "Co86": 2.56, "Co87": -2.56, "Co88": 2.56, "Co85": -2.55}, "gap_eV": {"r²SCAN+rVV10": 0.94, "HSE06-D3(BJ)": 2.35}, "dipole_e_Å": -0.19}], "notes_on_the_results": {"doubts": ["Another proposed path, which might be lower, came to nothing in DFT. The path has a hump, at which no saddle was found."]}}, {"sort": "exchange of its OMe with the face's O–H", "equation": "O–H* + Hf(MeCp)₂Me(OMe) → O–Hf(MeCp)₂Me* + MeOH", "reacting_bonds": {"where_the_path's_search_began": "at an OH bonded to two Co, with the proton of a neighbour, an OH bonded to two Co", "bonds_to_form": ["H108–O153", "Hf121–O105"], "bonds_to_break": ["O107–H108"], "pairs_that_the_search_drew_together": ["H106–O107"], "bonds_free_to_break_or_stay": ["Hf121–O153", "O105–H106"]}, "outcome": "Two saddles were found on the path. The product has a lower form, which DFT relaxed from another start, and the way to it wasn't calculated.", "values": [{"quantity": "barrier, from the bound molecule to the highest saddle", "eV": {"r²SCAN+rVV10": 0.86, "HSE06-D3(BJ)": 0.8, "optB88-vdW": 0.74, "rev-vdW-DF2": 0.72}, "agreement": "The slab's 4 methods with dispersion span 0.14 eV, or 16% of r²SCAN+rVV10's value."}, {"quantity": "energy of the highest saddle, from the reactants apart", "eV": {"r²SCAN+rVV10": -0.38, "HSE06-D3(BJ)": -0.38, "optB88-vdW": -0.43, "rev-vdW-DF2": -0.1}, "agreement": "The slab's 4 methods with dispersion agree on the sign, and span 0.33 eV, or 87% of r²SCAN+rVV10's value."}, {"quantity": "reaction energy with all the products on the surface, from the reactants apart", "eV": {"r²SCAN+rVV10": -0.57, "HSE06-D3(BJ)": -0.54, "optB88-vdW": -0.63, "rev-vdW-DF2": -0.31}, "agreement": "The slab's 4 methods with dispersion agree on the sign, and span 0.32 eV, or 56% of r²SCAN+rVV10's value."}, {"quantity": "reaction energy with the by-product in the gas, from the reactants apart", "eV": {"r²SCAN+rVV10": 0.13, "HSE06-D3(BJ)": 0.07, "optB88-vdW": -0.07, "rev-vdW-DF2": 0.15}, "agreement": "The slab's 4 methods with dispersion disagree on the sign, and span 0.22 eV, or 169% of r²SCAN+rVV10's value."}, {"quantity": "the same, with the product in its settled form", "eV": {"r²SCAN+rVV10": -0.43, "HSE06-D3(BJ)": -0.51, "optB88-vdW": -0.42, "rev-vdW-DF2": -0.07}, "agreement": "The slab's 4 methods with dispersion agree on the sign, and span 0.44 eV, or 102% of r²SCAN+rVV10's value."}, {"quantity": "desorption energy of the by-product, which includes the surface's relaxation afterwards, with no barrier searched for", "eV": {"r²SCAN+rVV10": 0.69, "HSE06-D3(BJ)": 0.61, "optB88-vdW": 0.57, "rev-vdW-DF2": 0.47}, "agreement": "The slab's 4 methods with dispersion agree on the sign, and span 0.22 eV, or 32% of r²SCAN+rVV10's value."}], "notes": ["Where two minima follow each other on the path, the saddle between them wasn't located. They can differ in conformation or in bonding."], "states": [{"state": "saddle 1", "is": "a saddle", "energy_eV": -0.38, "lengths_Å": {"H108–O153": 1.7, "Hf121–O105": 2.71, "O107–H108": 0.98, "H106–O107": 2.24, "Hf121–O153": 2.07, "O105–H106": 0.97}, "angles_deg": {"O107–H108–O153": 175, "Hf121–O153–H108": 131, "O153–Hf121–O105": 64, "H106–O105–Hf121": 78}, "imaginary_wavenumber_per_cm": 26, "bonded_neighbours_Å": {"O105": "H106 0.97, Co81 2.05, Co86 2.09, Hf121 2.71", "H106": "O105 0.97", "O107": "H108 0.98, Co87 1.96, Co82 1.99", "H108": "O107 0.98", "Hf121": "O153 2.07, O105 2.71, 11 C at 2.31 to 2.59", "O153": "C152 1.40, Hf121 2.07"}, "bader_charges_e": {"O105": -1.23, "H106": 0.56, "O107": -1.28, "H108": 0.61, "Hf121": 2.28, "O153": -1.24}, "moments_muB": {"cell": 0.0, "Co88": 2.56, "Co96": -2.56, "Co95": 2.55, "Co94": -2.55}, "gap_eV": {"r²SCAN+rVV10": 0.95, "HSE06-D3(BJ)": 2.63}, "dipole_e_Å": -0.58}, {"state": "the path's end", "is": "a minimum", "energy_eV": -0.57, "lengths_Å": {"H108–O153": 1.07, "Hf121–O105": 2.12, "O107–H108": 1.38, "H106–O107": 1.8, "Hf121–O153": 2.37, "O105–H106": 0.98}, "bonded_neighbours_Å": {"O105": "H106 0.98, Co81 1.99, Hf121 2.12", "H106": "O105 0.98", "O107": "Co87 1.99, Co82 2.04, Co86 2.05", "H108": "O153 1.07", "Hf121": "O105 2.12, O153 2.37, 11 C at 2.32 to 2.59", "O153": "H108 1.07, C152 1.41, Hf121 2.37"}, "bader_charges_e": {"O105": -1.28, "H106": 0.58, "O107": -1.27, "H108": 0.64, "Hf121": 2.3, "O153": -1.24}, "moments_muB": {"cell": 0.0, "Co88": 2.56, "Co94": -2.56, "Co95": 2.55, "Co87": -2.55}, "gap_eV": {"r²SCAN+rVV10": 0.91, "HSE06-D3(BJ)": 2.6}, "dipole_e_Å": -0.47, "other_bonds_since_the_reactants": "Co86–O107 formed, and Co86–O105 parted"}, {"state": "the surface after the step", "is": "a minimum", "lengths_Å": {"Hf121–O105": 2.03, "H106–O107": 1.65, "O105–H106": 1.01}, "bonded_neighbours_Å": {"O105": "H106 1.01, Hf121 2.03, Co81 2.04", "H106": "O105 1.01", "O107": "Co87 1.96, Co86 1.99, Co82 2.00", "Hf121": "O105 2.03, 11 C at 2.25 to 2.56"}, "bader_charges_e": {"O105": -1.32, "H106": 0.63, "O107": -1.24, "Hf121": 2.27}, "moments_muB": {"cell": 0.0, "Co88": 2.56, "Co94": -2.56, "Co93": 2.55, "Co95": 2.55}, "gap_eV": {"r²SCAN+rVV10": 0.92, "HSE06-D3(BJ)": 2.6}, "band_edges_from_the_vacuum_eV": {"r²SCAN+rVV10": {"highest_filled": -3.75, "lowest_empty": -2.83}, "HSE06-D3(BJ)": {"highest_filled": -4.8, "lowest_empty": -2.2}}, "dipole_e_Å": -0.37, "other_bonds_since_the_reactants": "Co86–O107 formed, and Co86–O105 parted"}, {"state": "the settled product", "bonded_neighbours_Å": {"O105": "Hf121 1.98, Co81 2.05, Co86 2.10, Co85 2.11", "H106": "O107 0.97", "O107": "H106 0.97, Co82 1.97, Co87 1.99", "Hf121": "O105 1.98, O111 2.16, C148 2.28, C127 2.41, C140 2.49, C135 2.49, C139 2.53, C136 2.55, C138 2.56"}, "bader_charges_e": {"O105": -1.29, "H106": 0.57, "O107": -1.25, "Hf121": 2.38}, "moments_muB": {"cell": 0.0, "Co86": 2.6, "Co85": -2.57, "Co93": 2.56, "Co87": -2.56}, "gap_eV": {"r²SCAN+rVV10": 0.96, "HSE06-D3(BJ)": 2.62}, "dipole_e_Å": -0.72}], "notes_on_the_results": {"doubts": ["A neighbouring proton served, and at the path's end its group hasn't got the reacting group's own in return."]}}], "rates": {"about": "Rates are by transition-state theory, from each named method's energies on r²SCAN+rVV10's structures, with a value for each temperature. The spread is the range of the methods' logarithms. rev-vdW-DF2 and optB88-vdW are close kin, so their agreement shows little. Gases are ideal, with their translation, rigid rotation, symmetry number and spin. Calculated vibrations are r²SCAN+rVV10's harmonic ones, of the whole molecule and of the surface's light atoms that it engages. A small imaginary one counts as real, and any under 50 cm⁻¹ is raised to that. Estimated vibrations come from a rule of ours, which turns a gas's rigid motions into soft vibrations and is fitted to calculated ones, so their prefactors are only typical ones. On 919 calculated states, most of them outside that fit, it misses the free energy's thermal part by 12% on average (about 13-fold in a rate at 280 °C), and by far more with bulky ligands, so it's shifted to match a like calculated state where there is one. Every site is taken to cover 0.2 nm², to match the calculated one, to ignore its neighbours and to trap each molecule that strikes it while it's empty. Desorption follows from that by detailed balance. “At once” marks a constant over kT/h, about 10¹³ s⁻¹, where this theory fails and no spread is given. A reaction's rate is how fast an unreacted site is converted for good, if that were its only reaction. A product can fall back until its by-product leaves, or until a further step uses it up, which is assumed to take a second. Only the time that a site spends unreacted is counted, so a rate can exceed that step's. The rate includes the wait for a molecule, so it can't exceed the collisions, and methods that all reach that limit may still differ on the barrier. Tunnelling, other conformers and a weakly bound molecule's free gliding are left out, so the spread isn't the whole error. These are single steps on an ideal face, and not rates of growth.", "celsius": [150, 250, 350, 450], "gas_pressure_Pa": 10, "log10_collisions_with_a_site_per_second": [4.1, 4.1, 4.0, 4.0], "the_whole_molecule": {"vibrations": "calculated", "entropy_of_adsorption_J_per_mol_K_at_250_C_and_1_bar": -255, "desorption": {"log10_prefactor_per_second_at_250_C": 21.2, "arrhenius_activation_energy_eV_at_250_C": {"r²SCAN+rVV10": 1.12, "optB88-vdW": 1.05, "HSE06-D3(BJ)": 1.06}, "log10_rate_constant_per_second": {"r²SCAN+rVV10": [7.8, 10.4, 12.1, "at once"], "rev-vdW-DF2": [12.8, "at once", "at once", "at once"], "optB88-vdW": [8.7, 11.1, 12.7, "at once"], "HSE06-D3(BJ)": [8.5, 11.0, 12.6, "at once"], "spread": [5.0, null, null, null]}}, "log10_share_of_sites_taken_if_it_did_not_react": {"r²SCAN+rVV10": [-3.7, -6.3, -8.1, -9.3], "rev-vdW-DF2": [-8.7, -10.3, -11.5, -12.2], "optB88-vdW": [-4.5, -7.0, -8.6, -9.8], "HSE06-D3(BJ)": [-4.4, -6.9, -8.6, -9.8], "spread": [5.0, 4.0, 3.4, 2.9]}}, "reactions": [{"equation": "O–H* + Hf(MeCp)₂Me(OMe) → O–Hf(MeCp)₂(OMe)* + CH₄", "vibrations": "calculated", "over_its_transition_state_from_the_bound_molecule": {"log10_prefactor_per_second_at_250_C": 12.9, "arrhenius_activation_energy_eV_at_250_C": {"r²SCAN+rVV10": 0.46, "rev-vdW-DF2": 0.46, "optB88-vdW": 0.47, "HSE06-D3(BJ)": 0.52}, "log10_rate_constant_per_second": {"r²SCAN+rVV10": [7.4, 8.5, 9.2, 9.7], "rev-vdW-DF2": [7.4, 8.5, 9.2, 9.7], "optB88-vdW": [7.3, 8.4, 9.1, 9.7], "HSE06-D3(BJ)": [6.7, 7.9, 8.7, 9.3], "spread": [0.7, 0.6, 0.5, 0.4]}}, "log10_reverse_rate_constant_per_second": {"r²SCAN+rVV10": [-11.2, -7.1, -4.3, -2.2], "rev-vdW-DF2": [-10.1, -6.2, -3.5, -1.6], "optB88-vdW": [-11.3, -7.2, -4.4, -2.3], "HSE06-D3(BJ)": [-11.5, -7.3, -4.5, -2.4], "spread": [1.4, 1.1, 1.0, 0.8]}, "desorption_of_its_by_product": {"log10_prefactor_per_second_at_250_C": 13.5, "arrhenius_activation_energy_eV_at_250_C": {"r²SCAN+rVV10": 0.16, "rev-vdW-DF2": 0.11, "optB88-vdW": 0.2, "HSE06-D3(BJ)": 0.17}, "log10_rate_constant_per_second": {"r²SCAN+rVV10": [11.7, 12.0, 12.3, 12.4], "rev-vdW-DF2": [12.2, 12.5, 12.6, 12.7], "optB88-vdW": [11.2, 11.6, 11.9, 12.1], "HSE06-D3(BJ)": [11.5, 11.9, 12.2, 12.3], "spread": [1.0, 0.9, 0.7, 0.6]}}, "log10_chance_that_a_colliding_molecule_reacts_before_it_leaves": {"r²SCAN+rVV10": [-0.6, -1.9, -2.9, -3.6], "rev-vdW-DF2": [-5.4, -5.9, -6.3, -6.5], "optB88-vdW": [-1.3, -2.7, -3.5, -4.2], "HSE06-D3(BJ)": [-1.9, -3.1, -3.9, -4.5], "spread": [4.8, 4.0, 3.4, 2.9]}, "log10_rate_per_site_per_second_if_it_were_the_only_reaction": {"r²SCAN+rVV10": [3.6, 2.1, 1.1, 0.4], "rev-vdW-DF2": [-1.2, -1.9, -2.3, -2.5], "optB88-vdW": [2.8, 1.4, 0.5, -0.2], "HSE06-D3(BJ)": [2.3, 1.0, 0.1, -0.5], "spread": [4.8, 4.0, 3.4, 2.9]}}, {"equation": "Hf(MeCp)₂Me(OMe) → Hf(MeCp)₂(OMe)* + Me*", "note": "By r²SCAN+rVV10 at 150 °C its product mostly falls back, so its rate rests on the assumed further step, and would be higher if that is quicker.", "vibrations": "calculated and estimated", "over_its_transition_state_from_the_bound_molecule": {"log10_prefactor_per_second_at_250_C": 13.9, "log10_rate_constant_per_second": {"r²SCAN+rVV10": [7.1, 8.4, 9.3, 9.9], "rev-vdW-DF2": [9.0, 9.9, 10.6, 11.0], "optB88-vdW": [8.7, 9.7, 10.4, 10.9], "HSE06-D3(BJ)": [7.4, 8.6, 9.5, 10.1], "spread": [1.9, 1.5, 1.3, 1.1]}}, "log10_rate_per_site_per_second_if_it_were_the_only_reaction": {"r²SCAN+rVV10": [1.6, -1.8, -4.2, -5.9], "rev-vdW-DF2": [-1.3, -4.2, -6.2, -7.6], "optB88-vdW": [2.8, -0.9, -3.4, -5.2], "HSE06-D3(BJ)": [0.1, -3.1, -5.2, -6.8], "spread": [4.1, 3.3, 2.8, 2.4]}}, {"equation": "O–H* + Hf(MeCp)₂Me(OMe) → O–Hf(MeCp)₂Me* + MeOH", "vibrations": "calculated and estimated", "over_its_transition_state_from_the_bound_molecule": {"log10_prefactor_per_second_at_250_C": 12.9, "log10_rate_constant_per_second": {"r²SCAN+rVV10": [3.1, 5.0, 6.3, 7.2], "rev-vdW-DF2": [4.8, 6.4, 7.4, 8.2], "optB88-vdW": [4.6, 6.2, 7.2, 8.0], "HSE06-D3(BJ)": [3.9, 5.6, 6.8, 7.6], "spread": [1.7, 1.4, 1.1, 1.0]}}, "log10_rate_per_site_per_second_if_it_were_the_only_reaction": {"r²SCAN+rVV10": [-1.8, -1.8, -2.0, -2.2], "rev-vdW-DF2": [-3.9, -4.0, -4.0, -4.1], "optB88-vdW": [-0.1, -0.9, -1.4, -1.8], "HSE06-D3(BJ)": [-1.2, -1.5, -1.9, -2.2], "spread": [3.8, 3.1, 2.6, 2.3]}}]}, "run_times": ["placing of the adsorbate's starts, by geometry alone: 9 s on 4 vCPUs (Intel Xeon).", "relaxations with a learned potential, and not DFT, 2 runs (156 atoms): 3 to 55 s each on one shared H100.", "anneals by molecular dynamics, and relaxations with a learned potential, and not DFT, 6 runs (150 to 156 atoms): 39 to 74 s each on one shared H100.", "search for poses with the learned potential PET-MAD-S 1.6.0 and D3 (156 atoms): 2,108 s on 16 vCPUs (AMD EPYC).", "search for poses with the learned potential PET-OMat-S 1.0.0 and D3 (156 atoms): 1,549 s on 16 vCPUs (Intel Xeon).", "r²SCAN+rVV10 relaxation in our DFT code, with the learned potential PET-MAD choosing the steps (120 atoms): 470 s on 16 vCPUs (AMD EPYC).", "r²SCAN+rVV10 single point in our DFT code, with a search for lower electronic states, 39 runs (120 to 156 atoms): 278 to 1,821 s each on 16 vCPUs (AMD EPYC, Intel Xeon).", "r²SCAN+rVV10 relaxation of a molecule in our DFT code, with the learned potential PET-MAD choosing the steps (36 atoms): 74 s on 16 vCPUs (AMD EPYC).", "r²SCAN+rVV10 single point of a molecule in our DFT code, with a search for lower electronic states (36 atoms): 57 s on 16 vCPUs (AMD EPYC).", "r²SCAN+rVV10 relaxation in our DFT code, with the learned potential PET-MAD, given Zn for Co, choosing the steps, 7 runs (120 to 156 atoms): 39 to 130 s each on one H100.", "search for the step's paths with the learned potential PET-MAD and D3(BJ), 3 runs (156 atoms): 4,833 to 5,643 s each on 32 vCPUs (AMD EPYC).", "first guesses at the step's saddles with the learned potential PET-MAD and D3(BJ), 3 runs (156 atoms): 520 to 1,039 s each on 16 vCPUs (AMD EPYC, Intel Xeon).", "searches for saddles and their ends with a learned potential, and not DFT, 9 runs (156 atoms): 19 to 509 s each on one shared H100.", "turning groups about their bonds, with no energies, 3 runs: 2 to 4 s each on 4 vCPUs (Intel Xeon).", "checks of the proposed structures with the learned potential PET-MAD and D3(BJ), 3 runs (156 atoms): 634 to 3,060 s each on 8 vCPUs (AMD EPYC, Intel Xeon).", "r²SCAN+rVV10 search for saddles and their ends in our DFT code, with the learned potential PET-MAD, given Zn for Co, choosing the steps, 16 runs (156 atoms): 3,464 to 36,328 s each on 16 vCPUs (AMD EPYC, Intel Xeon).", "r²SCAN+rVV10 relaxation in our DFT code, with the learned potential PET-MAD, given Zn for Co, choosing the steps, 16 runs (120 to 156 atoms): 660 to 1,881 s each on 16 vCPUs (AMD EPYC, Intel Xeon).", "r²SCAN+rVV10 relaxation of a molecule in our DFT code, with the learned potential PET-MAD choosing the steps, 4 runs (5 to 6 atoms): 13 to 41 s each on 8 vCPUs (AMD EPYC, Intel Xeon).", "r²SCAN+rVV10 single point of a molecule in our DFT code, with a search for lower electronic states, 4 runs (5 to 6 atoms): 16 to 33 s each on 8 vCPUs (AMD EPYC, Intel Xeon).", "rev-vdW-DF2 single point of a molecule in our DFT code, with a search for lower electronic states (36 atoms): 27 s on 16 vCPUs (AMD EPYC).", "optB88-vdW single point of a molecule in our DFT code, with a search for lower electronic states (36 atoms): 40 s on 16 vCPUs (Intel Xeon).", "HSE06-D3(BJ) single point of a molecule in our DFT code, with a search for lower electronic states (36 atoms): 16 s on one H200.", "rev-vdW-DF2 single point of a molecule in our DFT code, with a search for lower electronic states, 4 runs (5 to 6 atoms): 11 to 23 s each on 8 vCPUs (AMD EPYC, Intel Xeon).", "optB88-vdW single point of a molecule in our DFT code, with a search for lower electronic states, 4 runs (5 to 6 atoms): 11 to 55 s each on 8 vCPUs (AMD EPYC, Intel Xeon).", "HSE06-D3(BJ) single point of a molecule in our DFT code, with a search for lower electronic states, 4 runs (5 to 6 atoms): 11 to 21 s each on 8 vCPUs (AMD EPYC, Intel Xeon).", "rev-vdW-DF2 single point in our DFT code, with a search for lower electronic states, 6 runs (120 to 156 atoms): 201 to 467 s each on 16 vCPUs (AMD EPYC, Intel Xeon).", "optB88-vdW single point in our DFT code, with a search for lower electronic states, 6 runs (120 to 156 atoms): 193 to 663 s each on 16 vCPUs (AMD EPYC, Intel Xeon).", "HSE06-D3(BJ) single point in our DFT code, with a search for lower electronic states (120 atoms): 42 s on one H200.", "rev-vdW-DF2 single points on 4 structures in our DFT code, with a search for lower electronic states, 4 runs (156 atoms): 773 to 2,402 s each on 16 vCPUs (AMD EPYC, Intel Xeon).", "optB88-vdW single points on 4 structures in our DFT code, with a search for lower electronic states, 4 runs (156 atoms): 782 to 3,256 s each on 16 vCPUs (AMD EPYC, Intel Xeon).", "HSE06-D3(BJ) single points on 4 structures in our DFT code, with a search for lower electronic states, 4 runs (156 atoms): 21,639 to 25,386 s each on 16 vCPUs (Intel Xeon).", "HSE06-D3(BJ) single point in our DFT code, with a search for lower electronic states, 5 runs (150 to 156 atoms): 1,398 to 5,321 s each on 16 vCPUs (AMD EPYC, Intel Xeon).", "rev-vdW-DF2 single points on 5 structures in our DFT code, with a search for lower electronic states (156 atoms): 2,875 s on 16 vCPUs (Intel Xeon).", "optB88-vdW single points on 5 structures in our DFT code, with a search for lower electronic states (156 atoms): 940 s on 16 vCPUs (AMD EPYC).", "HSE06-D3(BJ) single points on 5 structures in our DFT code, with a search for lower electronic states (156 atoms): 34,130 s on 16 vCPUs (Intel Xeon).", "r²SCAN+rVV10 force constants by finite differences in our DFT code, 46 runs (36 to 156 atoms): 795 to 4,457 s each on 16 vCPUs (AMD EPYC, Intel Xeon).", "r²SCAN+rVV10 force constants by finite differences in our DFT code (5 atoms): 128 s on 8 vCPUs (Intel Xeon)."]}